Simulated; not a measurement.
{"formula": "Co2Ni5Pd4", "space_group": "C2/m", "property": "magnetocrystalline anisotropy and orbital moments", "method": {"name": "r²SCAN with spin–orbit coupling, in the projected form, by second variation, summed by tetrahedra, without the spins' canting", "program": "dft", "known_error": "On 20 ferromagnetic metals in our tests, given their measured structures and orders, it had the measured easy direction for 16 and the anisotropy constant within a factor of two for 10, but another order can reverse its sign. r²SCAN has no unique form for spins that can tilt. On 60 random magnets with small cells, in the DFT code but with smearing, older PAW data and coarser k-meshes, the spin–orbit part in its multicollinear form, which we trust less, differed from the projected form's by a median of 21%, and had the other sign for 6."}, "notes": ["The anisotropy field is 2K/M, the magnetic hardness is √(K/μ₀M²), and the bound on the energy product is for a coercivity as large as that field.", "The anisotropy is for 0 K, and includes the dipolar energy. We haven't tested the orbital moments against measurements.", "An element's sites are numbered as they come in the structure.", "The remaining notes are on the crystal's structure and ground state.", "r²SCAN puts the magnetic metals Cr, Fe and Co too low in energy beside many of their compounds, so one that has been made can seem unstable, most of all where that element is among its competing phases.", "r²SCAN can give a metal moments that are too large, or that the real one lacks, and can choose the wrong order."], "caution": "Some of these results are doubtful; see the notes after them.", "structure": {"cell": {"a": 13.089, "b": 3.686, "c": 5.84, "beta": 105.86}, "sites": [["Co", "4i", 0.0836, 0, 0.4486], ["Ni", "2a", 0, 0, 0], ["Ni", "4i", 0.2736, 0, 0.376], ["Ni", "4i", 0.4546, 0, 0.2923], ["Pd", "4i", 0.177, 0, 0.8901], ["Pd", "4i", 0.3709, 0, 0.8142]], "relaxed_in": "r²SCAN", "starting_structure": "a calculated one from the Alexandria database"}, "values": {"anisotropy_constant_MJ_per_m3": 0.21, "anisotropy_energy_meV_per_magnetic_atom": 0.025, "easy_axis": "b", "hard_axis": "[1 0 0.03]", "direction_is_clear_of_the_k_point_error": true, "anisotropy_field_T": 0.68, "magnetic_hardness_parameter": 0.66, "bound_on_the_energy_product_kJ_per_m3": 122, "spin_magnetisation_T": 0.78, "orbital_moments_μB": {"spins along b": {"Co": 0.091, "Ni1": 0.067, "Ni2": 0.065, "Ni3": 0.064, "Pd1": 0.029, "Pd2": 0.026}, "spins along [0.12 0 1]": {"Co": 0.089, "Ni1": 0.069, "Ni2": 0.064, "Ni3": 0.057, "Pd1": 0.026, "Pd2": 0.025}}}, "ground_state": {"method": "r²SCAN", "program": "dft", "energy_above_hull_meV_per_atom": 48, "magnetic_order": "ferromagnetic"}, "notes_on_the_results": {"notes": ["Spin–orbit coupling is added to the collinear state by second variation. In r²SCAN the spin moments within atomic spheres are Co 2.15, Ni1 0.91, Ni2 0.88, Ni3 0.90, Pd1 0.26, Pd2 0.27 μB. The magnetic atoms are taken to be those of Co, Ni1, Ni2 and Ni3.", "The easiest direction is b. Spins along [0.12 0 1] cost 0.0254 meV per magnetic atom more, and along [1 0 0.03], the hardest, 0.1490. The barrier between the first two is K = 0.211 MJ/m³, to within about 0.047 from the k-points and how they are summed.", "In meV per magnetic atom, the energy along [0.12 0 1] less that along b is made of +0.0158 from spin–orbit coupling in second variation with smearing, +0.0046 from removing the smearing and +0.0051 from the dipolar fields between the atoms (without a sample's shape). Half the change in each element's spin–orbit energy is Co +0.0200, Ni +0.0447, Pd −0.0488. That splits what two elements cause together equally between them, and would add up to the first part if second order were exact.", "Orbital moments are means over a site's atoms, projected on orthogonalised (Löwdin) atomic orbitals, in second variation, and positive where parallel to the atom's spin.", "The elements' parts nearly cancel, so second variation may be far off a self-consistent result.", "The dipolar part is summed over the spin density of the run without spin–orbit coupling. It leaves out each atom's field on itself, taking an atom to be all the points that lie nearest to it. With touching spheres as the atoms, it would be +0.0050 meV per magnetic atom, in place of +0.0051.", "In its projected form, r²SCAN sees the spin density only along the direction that is being tested, so a tilt of the spins away from that direction has no exchange field. Symmetry lets the spins cant when they lie along some of these directions. The projected form leaves out the energy of that canting, which can exceed the whole anisotropy, and reverse its sign.", "The finest k-mesh has 2,688 points. The directions' energies are summed on it by tetrahedra, which have no smearing but converge more slowly with the k-mesh. The density, the spin and orbital moments and the elements' shares have a Gaussian smearing of 0.1 eV. The PAW data and the cutoff, of 561 eV, are the defaults of the DFT code."]}, "run_times": {"this_property": ["r²SCAN single point (11 atoms, 336 k-points, spin-polarised): 45 s on 8 vCPUs (Intel Xeon).", "NumPy and SciPy, dipolar sum over the spin density: 5 s on 8 vCPUs (Intel Xeon).", "r²SCAN single point with force-theorem magnetic anisotropy, continued from the converged state (11 atoms, 336 k-points, 2,688-point k-mesh for the non-self-consistent bands, spin-polarised): 6.9 min on 8 vCPUs (Intel Xeon).", "Together these used 62 vCPU-minutes."]}}